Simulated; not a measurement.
{"property": "binding energies and charge levels of a defect pair", "host": "wurtzite ZnO", "formula": "ZnO", "space_group": "P6_3mc", "defect": "Ga on a site of Zn next to a vacancy of Zn", "symbol": "Ga_Zn–v_Zn", "method": "The defects' values and the gaps are calculated by DFT, and not measured. The main ones are the hybrid HSE06's, with PBE0's and r²SCAN's beside them where those were obtained. The program is the DFT code, a plane-wave PAW code, at 420 eV, with one mean-value k-point in each supercell. In every functional the cell is held at r²SCAN's lattice, and the host's sites and the distances between them are r²SCAN's. At each charge r²SCAN relaxed many starts in the small cell (sites, bonds made or broken, spins and random moves), and the best of those in the main cell. HSE06 then relaxed the best few at the charges that might be stable, with further starts where a carrier might settle on one atom. PBE0, whose gap is wider, relaxed HSE06's lowest states again. Charged cells have Kumagai and Oba's correction (Phys. Rev. B 89, 195205), by our own code, with the static permittivity. Band edges are the perfect crystal's in the same functional, a hybrid's from a coarse mesh plus r²SCAN's change to a fine one, and they aren't shifted to the measured gap. As a check of the size, r²SCAN's lowest structures were relaxed again in the large cell. There is no spin–orbit coupling, dispersion term or vibrational energy. Each run's spin is collinear and fixed. Open shells with no net spin were tried only on dangling bonds in a covalent crystal, or where some moments had turned over by themselves. Holes on separate anions were mostly tried only with parallel spins, so their net spin is undecided.", "known_error": "Against 60 measured levels of pairs, most of them in Si and none a deep one in an oxide, this method's HSE06 missed by 0.09 eV on average and by at most 0.42, so close levels or spins may be in the wrong order, and 14 of the 60 came out metastable or at or beyond a band's edge. Against 18 measured binding energies HSE06 missed by 0.21 eV on average and by at most 0.74, nearly always binding too strongly. Other functionals' values weren't checked against measurements. Levels in wide-gap oxides and nitrides are probably less sure, since they move with the share of exact exchange. The large cell moved about 95% of r²SCAN's levels and bindings by 0.09 eV or less, though it tends to move a layered host's further. Searching 61 defects again, with three times the random moves, found a lower state in HSE06 for 5 of them, by 0.2 to 0.5 eV, and at 7 of 183 stable charges.", "definitions": "The two parts are nearest neighbours of their kinds of site, and an interstitial lies beside its partner or on an atom beside it. A binding energy is the separate parts' energy less the pair's, so it's positive where they attract. At a fixed charge the parts share it in the cheapest way that their counted states allow, which may leave a hole (h⁺) or an electron (e⁻) to the crystal. At a given Fermi level each has its own stable charge, and electrons come and go at that level. A neutral defect is the lowest of its neutral state and its charged ones with their carriers given to the crystal, at the band's edge or self-trapped. Each charge has the lowest sites, shape and spin that were found for it, so a level may join states on unlike sites. Levels are thermodynamic. Stable charges, structures and unlabelled values are HSE06's. A level at or just beyond an edge is of a localised state, and may lie inside the real gap, above all where HSE06's is too narrow. Another functional's values are for the same charges, from its own valence band, and may lie outside its own gap. They're left out where no such state was obtained in it, or its lowest isn't counted. A state isn't counted if a carrier has over 30% of its weight spread on the far half of the atoms, so shallow, hydrogen-like levels are missing, and such a donor or acceptor shows as charged across the gap. Nor is one in which the host breaks down at an extreme charge, by joining its anions with more holes than the parts bring or by further atoms leaving their sites, though most that have a milder charge's shape do count, as do most pairs with v_O at +2. Such states weren't searched in full. A state's energy is its cell's less the perfect cell's, with its electrons exchanged at the valence band's top and no reservoir for its atoms. Its nearest atoms are in Å from its middle. An atom's moment is the spin in its share of the cell, which can be a neighbour's dangling bond's. A small v is a vacancy.", "notes_with_values_in_HSE06_unless_they_name_another_method": [], "band_gap_eV": {"HSE06": 2.53, "PBE0": 3.21, "r2SCAN": 1.24}, "binding_energies": {"at_fixed_charge": [{"reaction": "Ga_Zn(+1) + v_Zn(0) → Ga_Zn–v_Zn(+1)", "binding_eV": {"HSE06": 0.43, "PBE0": 0.43, "r2SCAN": 0.37, "r2SCAN_in_the_large_cell": 0.41}}, {"reaction": "Ga_Zn(+1) + v_Zn(-1) → Ga_Zn–v_Zn(0)", "binding_eV": {"HSE06": 0.75, "PBE0": 0.75, "r2SCAN": 0.71, "r2SCAN_in_the_large_cell": 0.7}}, {"reaction": "Ga_Zn(+1) + v_Zn(-2) → Ga_Zn–v_Zn(-1)", "binding_eV": {"HSE06": 1.06, "PBE0": 1.06, "r2SCAN": 1.01, "r2SCAN_in_the_large_cell": 1.01}}], "by_fermi_level_in_HSE06": [{"fermi_level": "the valence band's top", "reaction": "Ga_Zn(+1) + v_Zn(+1) + e⁻ → Ga_Zn–v_Zn(+1)", "binding_eV": {"HSE06": 0.09}}, {"fermi_level": "mid-gap", "reaction": "Ga_Zn(+1) + v_Zn(-2) → Ga_Zn–v_Zn(-1)", "binding_eV": {"HSE06": 1.06}}, {"fermi_level": "the conduction band's bottom", "reaction": "Ga_Zn(+1) + v_Zn(-2) → Ga_Zn–v_Zn(-1)", "binding_eV": {"HSE06": 1.06}}], "between_neutral_defects_in_HSE06": {"binding_eV": {"HSE06": 2.54}, "with_their_carriers_in_the_crystal": ["Ga_Zn(+1)"]}, "further_apart_in_r2SCAN": {"charge": -1, "about": "Some pairings beyond nearest neighbours, on the nearest pair's kinds of site, each relaxed once at its spin, with no search. A negative energy means that it's bound more strongly.", "pairings": [{"sites_apart_Å": 4.56, "energy_above_the_nearest_pair_eV": {"r2SCAN": 0.31}}, {"sites_apart_Å": 4.56, "energy_above_the_nearest_pair_eV": {"r2SCAN": 0.35}}, {"sites_apart_Å": 4.56, "energy_above_the_nearest_pair_eV": {"r2SCAN": 0.37}}]}}, "stable_charges_in_HSE06": [1, 0, -1], "charge_transition_levels": [{"transition": "(+1/0)", "above_valence_band_eV": {"HSE06": 0.42, "PBE0": 0.79, "r2SCAN": -0.14, "r2SCAN_in_the_large_cell": -0.09}, "below_conduction_band_in_HSE06_eV": 2.11}, {"transition": "(0/-1)", "above_valence_band_eV": {"HSE06": 0.78, "PBE0": 1.16, "r2SCAN": 0.27, "r2SCAN_in_the_large_cell": 0.27}, "below_conduction_band_in_HSE06_eV": 1.75}], "parts_alone": {"Ga_Zn": {"stable_charges_in_HSE06": [1], "charge_transition_levels": []}, "v_Zn": {"stable_charges_in_HSE06": [1, 0, -1, -2], "charge_transition_levels": [{"transition": "(+1/0)", "above_valence_band_eV": {"HSE06": 0.34, "PBE0": 0.71, "r2SCAN": -0.18}, "below_conduction_band_in_HSE06_eV": 2.19}, {"transition": "(0/-1)", "above_valence_band_eV": {"HSE06": 0.74, "PBE0": 1.11, "r2SCAN": 0.19, "r2SCAN_in_the_large_cell": 0.2}, "below_conduction_band_in_HSE06_eV": 1.79}, {"transition": "(-1/-2)", "above_valence_band_eV": {"HSE06": 1.09, "PBE0": 1.47, "r2SCAN": 0.57, "r2SCAN_in_the_large_cell": 0.58}, "below_conduction_band_in_HSE06_eV": 1.44}]}}, "states": [{"method": "HSE06", "charge": 2, "stable_for_fermi_levels_eV": null, "net_spin_μB": 3, "structure": "One Ga lies on a 4-fold site of Zn, with 4 O at 1.81 to 1.88 Å. A 4-fold site of Zn is empty, 3.19 Å from the Ga. Its largest moments, in μB, are 0.88 on O, 0.87 on O and 0.86 on O.", "energy_eV": {"HSE06": 2858.01}, "of_which_Kumagai_Oba_correction_eV": 0.451}, {"method": "HSE06", "charge": 1, "stable_for_fermi_levels_eV": [0.0, 0.42], "net_spin_μB": 2, "structure": "One Ga lies on a 4-fold site of Zn, with 4 O at 1.81 to 1.90 Å. A 4-fold site of Zn is empty, 3.17 Å from the Ga. Its largest moments, in μB, are 0.87 on O and 0.86 on O.", "energy_eV": {"HSE06": 2857.885}, "of_which_Kumagai_Oba_correction_eV": 0.04, "nearest_atoms": ["Ga 0.00 -0.92 1.29", "O 0.00 0.84 0.89", "O -1.53 -1.83 0.73", "O 1.53 -1.83 0.73", "O 0.00 -0.99 3.19", "O 0.00 -0.98 -1.94", "O 1.84 1.98 -2.02", "O -1.84 1.98 -2.02"], "next_state_found": {"method": "HSE06", "higher_by_eV": {"HSE06": 0.11}, "net_spin_μB": 2, "structure": "One Ga lies on a 4-fold site of Zn, with 4 O at 1.80 to 1.88 Å. A 4-fold site of Zn is empty, 3.21 Å from the Ga. Its largest moments, in μB, are 0.86 on O and 0.85 on O."}}, {"method": "HSE06", "charge": 0, "stable_for_fermi_levels_eV": [0.42, 0.78], "net_spin_μB": 1, "structure": "One Ga lies on a 4-fold site of Zn, with 4 O at 1.80 to 1.90 Å. A 4-fold site of Zn is empty, 3.18 Å from the Ga. Its largest moments, in μB, are 0.86 on O.", "energy_eV": {"HSE06": 2858.305}, "of_which_Kumagai_Oba_correction_eV": 0, "nearest_atoms": ["Ga 0.80 -0.46 1.29", "O -0.72 0.43 0.94", "O 0.82 -2.24 0.73", "O 2.36 0.41 0.73", "O 0.85 -0.50 3.20", "O 0.92 -0.51 -1.95", "O -2.54 -0.52 -1.97", "O -0.80 2.58 -2.01"]}, {"method": "HSE06", "charge": -1, "stable_for_fermi_levels_eV": [0.78, 2.53], "net_spin_μB": 0, "structure": "One Ga lies on a 4-fold site of Zn, with 4 O at 1.80 to 1.89 Å. A 4-fold site of Zn is empty, 3.19 Å from the Ga.", "energy_eV": {"HSE06": 2859.089}, "of_which_Kumagai_Oba_correction_eV": 0.31, "nearest_atoms": ["Ga -0.81 0.47 -1.29", "O -1.00 0.58 0.49", "O 0.70 -0.41 -1.94", "O -0.80 2.24 -1.94", "O -2.34 -0.42 -1.94", "O 2.56 0.56 0.62", "O 0.80 -2.51 0.61", "O 0.80 -0.47 3.59"], "next_state_found": {"method": "HSE06", "higher_by_eV": {"HSE06": 0.57}, "net_spin_μB": 0, "structure": "One Ga lies 0.92 Å from a 4-fold site of Zn, with 4 O at 1.78 to 2.02 Å. A 4-fold site of Zn is empty, 2.44 Å from the Ga."}}], "search": {"charges_tried": [-3, -2, -1, 0, 1, 2], "r2SCAN_relaxations_in_the_small_cell": 272, "r2SCAN_relaxations_in_the_main_cell": 12, "HSE06_relaxations": 14}, "host_crystal": {"lattice": "relaxed in r²SCAN", "primitive_cell_Å": ["3.2351 0.0000 0.0000", "-1.6176 2.8017 0.0000", "0.0000 0.0000 5.2112"], "atoms_Å": ["Zn 0.0000 1.8678 5.2096", "Zn 1.6176 0.9339 2.6040", "O 0.0000 1.8678 1.9767", "O 1.6176 0.9339 4.5823"], "static_permittivity_in_r2SCAN_xx_yy_zz": [8.8, 8.8, 9.7], "supercells": {"small": {"atoms": 72, "nearest_image_Å": 10}, "main": {"atoms": 140, "nearest_image_Å": 12.4, "matrix": [[2, 4, -1], [1, -3, -1], [-4, -3, -1]], "k_point": [0.23, -0.23, 0.25]}, "large": {"atoms": 280, "nearest_image_Å": 16}}}, "run_times": ["search of many r²SCAN relaxations, four at a time, in the small cell, 10 runs (71 to 72 atoms): 346 to 1,473 s each on 16 vCPUs (AMD EPYC).", "r²SCAN relaxation, in the main cell, 17 runs: 40 to 230 s each on 8 vCPUs (AMD EPYC).", "HSE06 band edges, in the primitive cell (4 atoms): 8 s on 32 vCPUs (AMD EPYC).", "r²SCAN band edges, in the primitive cell, 2 runs (4 atoms): 5 to 10 s each on 32 vCPUs (AMD EPYC).", "HSE06 relaxation, in the main cell, 15 runs: 5 to 18 s each on one H100.", "r²SCAN relaxation, in the large cell: 57 s on 32 vCPUs (AMD EPYC).", "r²SCAN relaxation, in the large cell, 3 runs: 7 to 9 s each on one H100.", "PBE0 relaxation, in the main cell, 5 runs: 5 to 10 s each on one H100.", "PBE0 band edges, in the primitive cell (4 atoms): 7 s on 32 vCPUs (AMD EPYC)."]}